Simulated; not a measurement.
{"film": "amorphous In–Zn oxide (In:Zn = 1:1)", "defect": "an added water molecule", "series": "Water molecules in amorphous In–Zn oxide (In:Zn = 1:1), from site to site", "method": "Plane-wave PAW DFT in our DFT code, at the one k-point (¼, ¼, ¼) and at the film's own fixed lattice. r²SCAN found the structures, with the middle of a smooth cutoff at 330 eV in the searches and then at 540 eV. HSE06, DD-PBE0 and HISS are single points at those structures, at 510 eV. DD-PBE0 has 1/ε∞ = 0.248 of exact exchange, by the film's calculated ε∞, and HISS is a double range-separated hybrid. An even number of electrons was relaxed without spin, and then tested for a lower magnetic state in r²SCAN, but not in the hybrids. \"HSE06, relaxed\" is no single point, but has each structure converged again in HSE06. At each charge DFT relaxed starting structures about the site. Where a first round of those gave a form of the wanted sort, with an even number of electrons, a learned potential proposed more. The lowest form of that sort was taken, which needn't be the lowest in the cell. Where hops were searched, it then settled, step by step, into any lower minimum that it reaches with its charge kept, either over less than 0.2 eV or, if that minimum is no hop away, by a way no higher than its lowest hop. The film wasn't annealed about it. Only the neutral molecule was searched, whole or split into two hydroxyls. For those, each H in turn was also tried on every O within 6 Å of the chosen one, so they needn't be neighbours. The first starts lay within about 3.5 Å of the chosen O, and were followed wherever they relaxed to. No dispersion correction was added, which would lower a molecule's energy in the film. Its turning and rattling are treated as harmonic vibrations, which is crude in a wide void. A formation energy counts from the free molecule at rest. The edges are from a 2×2×2 mesh through Γ. Electrons that spread over more than a quarter of the atoms are the band's, and give no value. Atoms' charges and spins, lengths and harmonic wavenumbers are r²SCAN's, the last with all but the defect's own atoms held. A free energy adds the ideal gases, those atoms' modes and an O₂'s spin states, less the chosen O's three modes for each O of the film that those atoms include or replace, and no other change in the film's vibrations or edges. To see whether the glass itself had relaxed, each of r²SCAN's forms was undone and relaxed, which can miss a gain. A form one hop away wasn't, and may include one. It's the end of a hop that was recorded, and others may end lower. In, Ga and Zn count as bonded to O, F or N within 2.65, 2.35 and 2.5 Å, and to Cl within 0.35 more. Two anions are bonded within 2.1 Å, or 2.3 with Cl. A metal's count of O leaves out an added O₂. Its bond to O is broken or made if it passes that length by 0.15 Å on both sides. Coordinates are in Å from the middle of the defect's anions, or from the O that has most of a lone hole, as are a form's distances to the chosen site and to other forms. The film's change leaves out any atom that is added or taken out, with its bonds.", "film's_making": "The film is modelled by 7 cubic, periodic and stoichiometric cells of 162 atoms, with no surface and no hydrogen of their own. A learned potential cooled each from a melt, at 10 K/ps from 1,900 to 700 K, at no pressure. 5 more of this film's cells were dropped for beginning to crystallise. r²SCAN relaxed the cells to zero pressure, though a cube keeps a shear stress of about 1 GPa, and aged them: it put a vacancy (neutral, and +2) or a proton at each O, or a hydride beside each metal atom, relaxed, undid that and relaxed again, and kept any form that was over 0.04 eV lower with no O–O or metal–metal bond. A wider search can still find lower ones. A sputtered or ALD film isn't made so, and its structure may differ.", "known_errors": "At 30 sites of ten such defects in three compositions, r²SCAN's search was repeated with up to twice the starts and other random shakes. Of their 55 forms, 51 kept their energy within 0.05 eV. The other four differed by 0.3 to 0.5 eV (20 to 35% of r²SCAN's mean gap), two each way, so a search can miss a lower form. In cells four times as large, relaxed again in r²SCAN at the lower cutoff and with no new search, 55 formation energies moved by 0.13 eV, and 39 levels by 0.12 (root mean squares; both about 9% of that gap). Those of charged added O, of two holes and of two trapped electrons moved by up to 0.5. At the same structures, 16 r²SCAN levels differed in VASP by 0.04 eV, and 47 formation energies by 0.08 (root mean squares; 3 and 6% of that gap).", "lab_check": "No energy or level of this defect in an amorphous film was compared with a measurement, so those and their trends with composition are unchecked. In crystals, the enthalpies of making Zn(OH)₂, GaOOH and In(OH)₃ from their metals' oxides and water vapour were compared with measured ones, at 298 K and with r²SCAN's harmonic modes. HSE06's were 20% off (0.14 eV for each H₂O; a root mean square), within our bar of 0.2 eV, DD-PBE0's 19%, HISS's 18% and r²SCAN's 6%. HSE06's changes between metals were off by 97% of the measured changes (0.2 eV), which misses our bar of 50%, mostly as it binds GaOOH's water too weakly. The other hybrids' were about as far off, and r²SCAN's by 25%.", "cell": {"atoms": "In36 Zn36 O90", "side_Å": 12.76, "film's_density_g/cm³": 6.32}, "site": "cell 4, site 96, an O that was chosen beside its cell's widest void", "cell's_gap_eV": {"r²SCAN": 0.91, "HSE06": 1.94, "DD-PBE0": 2.61, "HISS": 2.85, "HSE06, relaxed": 2.01}, "charges": [{"charge": "0", "starting_structures": "179", "it_is": "two hydroxyls", "its_anions": [{"atom": "O", "its_metals_(and_how_many_O_each_has)": "Zn at 1.98 Å (4 O), Zn at 2.08 Å (4 O), In at 2.32 Å (6 O)", "Bader_charge_e": -1.25}, {"atom": "O", "its_metals_(and_how_many_O_each_has)": "Zn at 2.03 Å (4 O), Zn at 2.03 Å (4 O), In at 2.24 Å (6 O)", "Bader_charge_e": -1.3}], "hydrogen": [{"nearest_O_Å": 1.005, "next_O_Å": 1.69, "between_those_O_Å": 2.69, "nearest_O's_metals": "Zn at 2.03 Å (4 O), Zn at 2.03 Å (4 O), In at 2.24 Å (6 O)", "other_H_Å": 7.734, "Bader_charge_e": 0.63}, {"nearest_O_Å": 0.975, "next_O_Å": 2.29, "between_those_O_Å": 3.25, "nearest_O's_metals": "Zn at 1.98 Å (4 O), Zn at 2.08 Å (4 O), In at 2.32 Å (6 O)", "other_H_Å": 7.734, "Bader_charge_e": 0.59}], "from_the_chosen_site_Å": 4.98, "film's_change": {"furthest_move": "Zn by 1.82 Å", "move_over_0.5_Å": "4 Zn and 2 O", "bonds_broken": "1 In–O and 5 Zn–O", "bonds_made": "1 In–O and 3 Zn–O"}, "its_own_atoms'_wavenumbers_cm⁻¹": [3577, 2936, 1112, 1062, 969, 798, 434, 426, 367, 336, 326, 278], "formation_energy_eV": {"r²SCAN": -1.8, "HSE06": -1.49, "DD-PBE0": -1.51, "HISS": -1.75, "HSE06, relaxed": -1.48}, "to_add_for_a_free_energy_eV": {"against": "0.01 bar of H₂O"}, "lowest_form_of_the_other_sort": {"it_is": "a whole molecule", "its_anions": [{"atom": "O", "its_metals_(and_how_many_O_each_has)": "Zn at 2.06 Å (4 O), Zn at 2.15 Å (5 O)", "Bader_charge_e": -1.3}], "hydrogen": [{"nearest_O_Å": 1.056, "next_O_Å": 1.35, "between_those_O_Å": 2.4, "nearest_O's_metals": "Zn at 2.06 Å (4 O), Zn at 2.15 Å (5 O)", "other_H_Å": 1.532, "Bader_charge_e": 0.63}, {"nearest_O_Å": 1.032, "next_O_Å": 1.48, "between_those_O_Å": 2.49, "nearest_O's_metals": "Zn at 2.06 Å (4 O), Zn at 2.15 Å (5 O)", "other_H_Å": 1.532, "Bader_charge_e": 0.63}], "from_the_chosen_site_Å": 4.3, "film's_change": {"furthest_move": "O by 0.80 Å", "move_over_0.5_Å": "2 O and 1 Zn", "bonds_broken": "1 In–O and 1 Zn–O", "bonds_made": "2 In–O and 1 Zn–O"}, "its_own_atoms'_wavenumbers_cm⁻¹": [2560, 2055, 1621, 1256, 1118, 852, 466, 360, 316], "formation_energy_eV": {"r²SCAN": -0.22, "HSE06": 0.11, "DD-PBE0": 0.09, "HISS": 0.02, "HSE06, relaxed": 0.08}, "to_add_for_a_free_energy_eV": {"against": "0.01 bar of H₂O", "100 °C": 0.83}}}], "two_hydroxyls_over_the_whole_molecule_eV": {"r²SCAN": -1.57, "HSE06": -1.6, "DD-PBE0": -1.61, "HISS": -1.77, "HSE06, relaxed": -1.56}, "notes": ["At charge 0, the film doesn't go back once the defect is undone, but in r²SCAN stays 0.11 eV over where it began."], "note_on_the_runs": "A run of rough relaxations has up to four, with the time of all and the steps of the longest.", "run_times": ["rough r²SCAN relaxations of a search, in our DFT code, 49 runs (162 to 165 atoms): 150 to 2,163 s each on 4 vCPUs (AMD EPYC, Intel Xeon).", "relaxations with a learned potential, and not DFT (165 atoms): 6 s on one shared H100.", "r²SCAN relaxation and single point, in our DFT code, 3 runs (162 to 165 atoms): 229 to 385 s each on 8 vCPUs (AMD EPYC 9755).", "single points in HSE06, DD-PBE0, HISS, with the search for lower states, in our DFT code, 2 runs (165 atoms): 50 to 63 s each on one H100.", "HSE06 relaxation and single point, in our DFT code, 2 runs (165 atoms): 22 to 23 s each on one H100.", "r²SCAN force constants by finite differences, in our DFT code, 3 runs (162 to 165 atoms): 419 to 1,112 s each on 8 vCPUs (AMD EPYC 9755).", "the molecule H₂O in each method, with its modes, in our DFT code (3 atoms): 346 s on 8 vCPUs (Intel Xeon).", "rough r²SCAN relaxations of a search, in our DFT code (162 atoms): 11 s on one H200.", "r²SCAN relaxation and single point, in our DFT code (162 atoms): 17 s on one H200.", "single points in HSE06, DD-PBE0, HISS, with the search for lower states, in our DFT code (162 atoms): 47 s on one H200.", "HSE06 relaxation and single point, in our DFT code (162 atoms): 29 s on one H200.", "single points in r²SCAN, HSE06, DD-PBE0, HISS, with the search for lower states, in our DFT code (162 atoms): 127 s on one H200.", "single points in HSE06, with the search for lower states, in our DFT code (162 atoms): 40 s on one H200."]}